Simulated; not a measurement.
{"formula": "SrCa3O4", "space_group": "Pm-3m", "property": "point defect", "of": {"defect": "O vacancy", "site": ["O", "3d", 0.5, 0, 0]}, "method": {"name": "HSE06 supercell at one k-point, with the atoms held where r²SCAN left them after a search in PBEsol, and corrected for its size", "program": "VASP 6.6.1, with our DFT code for the band gap and the permittivities, and pydefect 0.10.1 for the correction", "known_error": "Seven anion vacancies' levels were 0.5 eV from measured ones on average."}, "notes": ["The remaining notes are on the crystal's structure and ground state.", "The gap in r²SCAN is typically 20 to 30% too narrow, by our tests."], "caution": "Some of these results are doubtful; see the notes after them.", "values": {"host_band_gap_eV": 5.03, "stable_charges": [2, 1, 0], "further_charges_may_be_stable": true, "transition_levels": [{"charges": "+2/+1", "above_valence_band_eV": 2.13, "below_conduction_band_eV": 2.89}, {"charges": "+1/0", "above_valence_band_eV": 3.78, "below_conduction_band_eV": 1.25}]}, "structure": {"cell": {"a": 4.901}, "sites": [["Sr", "1a", 0, 0, 0], ["Ca", "3c", 0, 0.5, 0.5], ["O", "1b", 0.5, 0.5, 0.5], ["O", "3d", 0.5, 0, 0]], "relaxed_in": "r²SCAN", "starting_structure": "a calculated one from the Materials Project"}, "ground_state": {"method": "r²SCAN", "program": "our DFT code", "energy_above_hull_meV_per_atom": 45, "magnetic_order": "none"}, "notes_on_the_results": {"notes": ["Charges from +2 to 0 were calculated, in a supercell of 64 atoms whose images lie 9.8 Å apart. There, at one mean-value k-point, away from Γ, VASP relaxed six defect structures with PBEsol, and then, with r²SCAN, the best at each charge that the defect held. A relaxation stops, often at its first step in the second functional, once it is predicted to gain under 4 meV more in the first or 8 meV in the second, and that gain is counted. One that runs out of steps may have up to 50 meV left. The size correction (after Kumagai and Oba) uses a static permittivity of 18.2. Of two sites it is on the one that is lowest at a charge of +2, by 0.19 eV in PBEsol. Its other charges were started only there, and on another site its levels may differ.", "VASP then ran HSE06 on three of the defect's structures and on the perfect cell, with the atoms held. Those are the states that were stable in r²SCAN or might become so, and the hybrid hasn't tested any other charge. The valence-band top is the perfect cell's highest level, moved by r²SCAN's step from its k-point to the true top, and the gap of 5.0 eV is HSE06's by our DFT code.", "As the Fermi level rises through the gap, the defect's charge goes from +2 to +1, then 0. (+2/+1) lies 2.13 eV above the valence-band top and 2.89 eV below the conduction-band bottom. (+1/0) lies 3.78 eV above the valence-band top and 1.25 eV below the conduction-band bottom. No negative state was found to be stable in the gap.", "Counting from the valence-band top, the study from r²SCAN's energies, in the same gap, has (+2/+1) at 2.10 eV; (+1/0) at 3.85 eV.", "At a charge of +2, its 2 nearest Sr (at first 2.45 Å away) move about 0.1 Å outwards, and its 4 nearest Ca (at first 2.45 Å away) move about 0.2 Å outwards. At a charge of +1, with one unpaired electron and 73% of the atoms' spin on two Sr and four Ca, its 2 nearest Sr (at first 2.45 Å away) move by under 0.05 Å on average, and its 4 nearest Ca (at first 2.45 Å away) move about 0.15 Å outwards. At a charge of 0, its 2 nearest Sr (at first 2.45 Å away) move by under 0.05 Å on average, and its 4 nearest Ca (at first 2.45 Å away) move about 0.05 Å outwards.", "No run was made at a negative charge, since the search stops where PBEsol shows no level of the defect's own for more electrons, so such a state isn't ruled out.", "HSE06 often makes so wide a gap too narrow, by a few tenths of an eV or, in the widest, by over 2 eV, so levels may lie further from one edge or both than is given, and one just inside the true gap may be missed."]}, "run_times": {"this_property": ["Our DFT code, r²SCAN single point (8 atoms, 5×5×5 k-mesh): 4 s on 4 vCPUs (Intel Xeon 6975P-C).", "Our DFT code, HSE06 single point (8 atoms, 54 k-points): 6 s on 16 vCPUs (Intel Xeon).", "Our DFT code, r²SCAN single point with band energies (8 atoms, 256 k-points, bands at 4 k-points): 6 s on 4 vCPUs (Intel Xeon 6975P-C).", "Our DFT code, r²SCAN DFPT Γ-point phonons, permittivity and Born charges with their ground state (8 atoms, 5×5×5 k-mesh, further k-points of its own for the field's response): 37 s on 4 vCPUs (Intel Xeon Platinum 8375C).", "pydefect, finite-size charge corrections, 8 runs: 2 to 3 s each on 4 vCPUs (AMD EPYC), summing to 23 s.", "Its runs, timed or not, include those on the perfect crystal, and the semilocal search for the defect's structures."]}}